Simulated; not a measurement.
{"formula": "TiTa2Se6", "space_group": "C2/m", "property": "optical response and colour of a metal", "method": {"name": "r²SCAN+rVV10", "program": "dft", "known_error": "In our tests on 21 metals, its reflectance near 633 nm missed the measured one by 4 percentage points in the median, but by 19 to 28 in copper, TiN and AuAl₂, and in an earlier test by 38 in VN."}, "notes": ["The spectrum is that of independent particles, without local fields or spin–orbit coupling. The free electrons' damping isn't calculated, but taken as 0.1 eV. The transitions between bands are smeared by 0.1 eV, and their lifetimes, which would smooth peaks and dips, are left out.", "A reflectance is a flat surface's at normal incidence, and the colour is that of its mirror reflection in daylight. They and ε are means over polarisations. The film is free-standing and has that mean ε, and the sunlight is AM1.5G. The sphere is far smaller than the wavelength, and a value for a range is a mean over photon energy. The dip is the lowest clear local minimum from 390 to 750 nm, and its place is only rough.", "Local fields would change ε most for light polarised perpendicular to its layers.", "The lowest plasmon is taken as the first energy at which ε₁ rises through zero with an ε₂ under 2, or under 5 if that zero is sharp. The strongest peak of energy loss can lie far higher. Over 8 eV ε₁ often grazes zero, so the plasmon can be many eV wide, and another zero could have counted. Its energy hasn't been tested against measurement."], "structure": {"cell": {"a": 16.312, "b": 3.503, "c": 7.545, "beta": 109.13}, "sites": [["Ti", "2a", 0, 0, 0], ["Ta", "4i", 0.3347, 0, 0.6671], ["Se", "4i", 0.1656, 0, 0.0813], ["Se", "4i", 0.1665, 0, 0.5873], ["Se", "4i", 0.5001, 0, 0.7528]], "relaxed_in": "r²SCAN+rVV10", "starting_structure": "a calculated one from the Alexandria database"}, "values": {"unscreened_plasma_energy_of_free_electrons_eV": 3.8, "least_unscreened_plasma_energy_over_polarisations_eV": 1.17, "polarisation_of_plasmon_and_onset": "in the direction in which the crystal conducts best", "lowest_plasmon_eV": 20.23, "interband_onset_eV": null, "reflectance_percent": {"450 nm": 20, "550 nm": 31, "633 nm": 44, "650 nm": 46}, "permittivity_at_633_nm": {"ε1": 0.04, "ε2": 5.3}, "dip_in_reflectance": {"wavelength_nm": 450, "reflectance_percent": 20}, "interband_ε2": {"0.5 eV": 16, "0.75 eV": 10, "1 eV": 11, "1.25 eV": 13, "1.5 eV": 12, "2 eV": 4.9, "3 eV": 3.4, "5 eV": 9.5}, "colour_CIELAB": {"L*": 63, "a*": 11, "b*": 18, "C*": 21}, "sunlight_absorbed_by_an_opaque_piece_percent": 57, "daylight_through_a_10_nm_film_percent": 66, "width_of_hyperbolic_range_eV": 0.37, "absorption_of_a_small_sphere_in_water_um2_per_um3": {"400 to 700 nm": 20, "700 to 1350 nm": 7.0}, "mean_interband_ε2_from_800_to_2500_nm": 12}, "ground_state": {"method": "r²SCAN+rVV10", "program": "dft", "energy_above_hull_meV_per_atom": 19, "magnetic_order": "none"}, "notes_on_the_results": {"notes": ["The free electrons' plasma energy is 3.80 eV (4.7 along b, 4.5 at 51° from a and 1.2 at 32° from c). The plasmon is given for light polarised in the direction in which the crystal conducts best. That polarisation's ε₁ first rises through zero at 2.35 eV, but with an ε₂ of 3.4 that is too damped to count as a plasmon. With such a loss a zero counts only if its width is under a fifth of its energy, and this one's width is 0.59 eV. The lowest zero that is sharp, or has little loss, is the plasmon at 20.23 eV.", "Up to 8 eV, the mean ε₂ of the transitions between bands has local peaks of 16 at 0.5 eV, 13 at 1.3 eV and 9.9 at 4.8 eV. For light polarised in the direction in which the crystal conducts best, the ε₂ of the transitions between bands is already over 1 at 0.3 eV, the lowest energy that is looked at, so no onset is given. A clear window, in which it stays under 1 just above the plasmon, is looked for only where the plasmon lies under 5 eV.", "At 633 nm, by axis, ε is −4.3 + 6.6i along b, −3.8 + 5.6i at 52° from a and 8.3 + 3.8i at 33° from c. Depending on the polarisation, the reflectance runs from 26 to 54%, a contrast of 28 points.", "Between 0.5 and 5 eV, a small sphere of it in water absorbs with its most prominent peak at 2.16 eV, where its cross-section for each volume is 32 μm² per μm³ and ε is −2.3 + 4.3i for the polarisation that absorbs most. The sphere's plasmon needs ε₁ near −3.5 and a small ε₂.", "From 0.42 eV to 0.79 eV the crystal is hyperbolic: ε₁ is negative for one polarisation and positive for another, and in both larger in size than ε₂. The loss matters least at 0.45 eV, where ε is −76 + 39i along b and 3.7 + 1.9i at 32° from c. Its lower end is set by the positive ε₁, and just beyond it ε is 2.4 + 2.4i at 32° from c. Its upper end is set by the negative ε₁, and just beyond it ε is −19 + 19i along b."]}, "run_times": {"this_property": ["r²SCAN+rVV10 single point with independent-particle optics (9 atoms, 288 k-points, 141 bands, k·p interpolation between the k-points): 32 s on 16 vCPUs (AMD EPYC)."]}}